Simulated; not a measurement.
{"material": "amorphous La₂Si₂O₇", "defect": "Ce in place of La", "method": "These results are calculated by density functional theory, in the hybrid HSE06 unless a key names another functional. The film is modelled by 6 periodic cells, with no surface, which were chosen from 8 for a low energy, a wide gap and few dangling bonds. First the learned potential PET-MAD-S 1.6 quenched them from the melt at about 70 K/ps, with springs to keep hot anions from pairing. r²SCAN then aged each by keeping whichever of over 100 local disturbances lowered it, and r²SCAN+rVV10 relaxed it to zero stress. Plain r²SCAN then relaxed its atoms once more. Each site is a random La atom of a cell. The film only relaxes about the defect, and isn't melted or annealed with it, so an impurity that was there during growth may be bonded otherwise. Our plane-wave PAW DFT code relaxed each charge at fixed volume and spin, first in r²SCAN (500 eV) from distorted starts and from the neighbouring charges' structures, and then in HSE06 (450 eV) from the best of those, at Γ. Spin–orbit coupling and zero-point motion are left out. Charged cells have Kumagai and Oba's correction, and vertical levels that of Gake et al., both in our own code, with the film's dielectric constants from perturbation theory in r²SCAN, at Γ in one to three of its cells.", "known_error": "In our tests, mostly on vacancies, H and main-group guests in oxides and nitrides, a site's thermodynamic level in HSE06 moved by 0.05 eV in VASP at the same structures (root mean square), by 0.2 in a cell four times as large, and by 0.2 with 60% more starts, which moved a mean of six sites by 0.1. Most hardly moved, and a few by 1 eV or more. Those starts moved HSE06's vertical levels by 0.4 eV, and formation energies in both HSE06 and r²SCAN by 0.2, apart from two sites in Si₃N₄. Where we compared them, HSE06's gaps of such cells lay from about 1.5 eV under measured ones (SiO₂ and AlN) to about 1 over (Nb₂O₅), so whether a level near an edge is in a real film's gap isn't settled.", "check_against_measurements": "In HSE06, eleven vertical levels in amorphous oxides were 0.9 eV from measured absorption, photoemission and detrapping energies (root mean square), which misses our bar of 0.6, though an absorption also has the attraction that these leave out. The error in a change was 1.2 eV, against 2.1 for predicting none. HSE06's thermodynamic levels in two silicate glasses failed against redox potentials in melts: under 80% of pairs were in order, and changes were worse than predicting none. A melt compensates each charge and these cells don't, and the errors follow the defect's charge, by about 1 eV for each unit.", "definitions": "A level is the Fermi level at which two relaxed charges are equal in energy, whatever barrier lies between them. A vertical level keeps the atoms of its first charge, and has no attraction between electron and hole. Each method's edges are its own highest filled and lowest empty levels of the same cell with nothing added. They can be tail states, and they and the film's own traps can lie on the miscoordinated atoms that a fast quench leaves. U is the level at which a charge gains an electron less that at which it loses one. It is given only at sites where every carrier is on or beside the defect, and the spin on the Ce changes in both steps with no bond between anions made or broken, so its mean needn't be the difference of the mean levels. A carrier counts as spread if under about half of it lies in a sphere of 15 atoms' volume. So small a cell can't hold a shallow, hydrogen-like state. A state with no unpaired electron is spin-restricted. Each method has its own state of each charge, which is the lowest that it found, except that one with a spread carrier has to be 0.7 eV lower to count, and one with a carrier trapped elsewhere 0.5 eV. Charges that weren't tried can be lower, as the film itself can trap further carriers. A bond is any contact within 0.45 Å of the covalent radii's sum that no third atom bridges at over 80°. Formation energies have the Fermi level at the method's own valence edge, and exchange atoms with fcc Ce and double hcp La. They leave out what the glass itself gained, where undoing the defect shows a gain. If the Ce held all the change, its formal valence would be the charge plus 3.", "charges_tried": ["+1", "0", "−1"], "sites": 6, "levels": [{"charges": "+1/0", "above_valence_edge_in_hse06_ev": {"mean": 2.11, "standard_deviation": 0.47, "sites": 6}, "below_conduction_edge_in_hse06_ev": {"mean": 3.73, "standard_deviation": 0.63, "sites": 6}, "above_valence_edge_by_site_in_hse06_ev": [1.66, 2.45, 1.94, 1.86, 2.89, 1.86], "above_valence_edge_in_r2scan_ev": {"mean": 1.84, "standard_deviation": 0.48, "sites": 6}}, {"charges": "0/−1", "above_valence_edge_in_hse06_ev": {"mean": 5.18, "standard_deviation": 0.38, "sites": 6}, "below_conduction_edge_in_hse06_ev": {"mean": 0.65, "standard_deviation": 0.17, "sites": 6}, "above_valence_edge_by_site_in_hse06_ev": [5.83, 5.27, 5.25, 5.08, 4.72, 4.96], "above_valence_edge_where_all_carriers_are_on_or_beside_the_defect_in_hse06_ev": {"mean": 5.83, "sites": 1}, "above_valence_edge_in_r2scan_ev": {"mean": 4.29, "standard_deviation": 0.33, "sites": 6}, "notes_on_hse06": ["At 5 of the 6 sites a carrier lies mainly on the film's atoms beyond the defect's first neighbours at charge −1, in a trap that the film has anyway or that the defect made."]}], "vertical_levels": [{"from_charge": "+1", "to_charge": "0", "above_valence_edge_in_hse06_ev": {"mean": 3.56, "standard_deviation": 0.49, "sites": 6}, "below_conduction_edge_in_hse06_ev": {"mean": 2.27, "standard_deviation": 0.65, "sites": 6}, "above_valence_edge_by_site_in_hse06_ev": [3.16, 3.92, 3.34, 3.3, 4.39, 3.26]}, {"from_charge": "0", "to_charge": "+1", "above_valence_edge_in_hse06_ev": {"mean": 0.73, "standard_deviation": 0.41, "sites": 6}, "below_conduction_edge_in_hse06_ev": {"mean": 5.11, "standard_deviation": 0.58, "sites": 6}, "above_valence_edge_by_site_in_hse06_ev": [0.36, 1.05, 0.56, 0.45, 1.42, 0.54]}, {"from_charge": "−1", "to_charge": "0", "above_valence_edge_in_hse06_ev": {"mean": 4.61, "sites": 1}, "below_conduction_edge_in_hse06_ev": {"mean": 1.56, "sites": 1}, "above_valence_edge_by_site_in_hse06_ev": [4.61, null, null, null, null, null], "notes_on_hse06": ["At 5 of the 6 sites there is no value, as a carrier lay away from the defect, the orbital nearest the gap wasn't the defect's, the changed state wasn't found on it, or a calculation failed. The mean leaves such sites out."]}], "u_by_charge_in_hse06_ev": {"0": {"mean": 4.17, "sites": 1}}, "states_in_hse06": [{"charge": "+1", "sites_where_it_is_the_lowest_of_the_charges_tried_somewhere_in_the_gap": 6, "sites_by_unpaired_electrons": {"0": 6}, "bonds_of_the_added_Ce": {"O": {"mean_number": 6.8, "mean_length_angstrom": 2.34}}, "formation_energy_in_r2scan_ev": {"mean": -1.64, "standard_deviation": 0.52, "sites": 6}}, {"charge": "0", "sites_by_where_its_carriers_lie": {"on or beside the defect": 6}, "sites_where_it_is_the_lowest_of_the_charges_tried_somewhere_in_the_gap": 6, "sites_by_unpaired_electrons": {"1": 6}, "sites_by_element_with_most_spin": {"Ce": 6}, "spin_on_the_added_Ce_where_the_state_has_unpaired_electrons": {"mean": 1.0, "standard_deviation": 0.0, "sites": 6}, "bonds_of_the_added_Ce": {"O": {"mean_number": 7.2, "mean_length_angstrom": 2.5}}, "formation_energy_in_r2scan_ev": {"mean": 0.2, "standard_deviation": 0.05, "sites": 6}}, {"charge": "−1", "sites_by_where_its_carriers_lie": {"some trapped elsewhere in the film": 5, "on or beside the defect": 1}, "sites_where_it_is_the_lowest_of_the_charges_tried_somewhere_in_the_gap": 6, "sites_by_unpaired_electrons": {"2": 6}, "sites_by_element_with_most_spin": {"Ce": 6}, "the_guests_spin_and_bonds_are_of": "the 1 of these sites with no carrier elsewhere", "spin_on_the_added_Ce_where_the_state_has_unpaired_electrons": {"mean": 1.32, "sites": 1}, "bonds_of_the_added_Ce": {"O": {"mean_number": 6.0, "mean_length_angstrom": 2.48}}, "formation_energy_in_r2scan_ev": {"mean": 4.49, "standard_deviation": 0.37, "sites": 6}}], "film": {"cells": 6, "atoms_in_a_cell": {"La": 20, "O": 70, "Si": 20}, "atoms_of_all_its_cells_by_number_of_bonds_in_r2scan": {"La": {"6": 12, "7": 42, "8": 59, "9": 7}, "O": {"2": 26, "3": 247, "4": 147}, "Si": {"4": 120}}, "density_in_r2scan_rvv10_g_per_cm3": 4.7, "static_dielectric_constant_in_r2scan": 13.55, "electronic_dielectric_constant_in_r2scan": 3.26, "gap_in_hse06_ev": 5.83, "gap_in_r2scan_ev": 4.61, "cells_found_to_trap_one_hole_stably_with_nothing_added_in_hse06": "6 of 6", "level_of_that_hole_above_valence_edge_in_hse06_ev": {"mean": 1.02, "standard_deviation": 0.19, "sites": 6}, "cells_found_to_trap_one_electron_stably_with_nothing_added_in_hse06": "6 of 6", "level_of_that_electron_above_valence_edge_in_hse06_ev": {"mean": 5.15, "standard_deviation": 0.28, "sites": 6}}, "run_times": ["a batch of r²SCAN relaxations in our DFT code, 60 runs (110 atoms): 13 to 14,378 s each on 16 vCPUs (AMD EPYC).", "a batch of HSE06 relaxations in our DFT code, 31 runs (110 atoms): 43 to 19,668 s each on 16 vCPUs (AMD EPYC).", "a batch of HSE06 single points in our DFT code, 6 runs (110 atoms): 938 to 4,977 s each on 16 vCPUs (AMD EPYC)."]}